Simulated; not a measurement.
{"series": "Loss of vinyl from Si(vinyl)Z3 as a radical, in the gas", "what_changes": "the ligand Z, which stays", "about": "These values are gathered from the members' own records, and the series may have further members that aren't given here. A pair of members is compared in the methods that have both. The methods disagree on it if two put it in opposite orders, each by more than any stated margin, and it's otherwise too close to tell if one is within that margin. Signs are counted likewise. A percentage is null where the mean size is within the margin. Agreement between methods doesn't show that they're right.", "quantities": [{"quantity": "the reaction's enthalpy at 298 K, in kJ/mol", "methods_and_checks": ["Single points, in Gaussian bases, on PBE0-D3(BJ) structures, with shared vibrational and spin–orbit terms. CCSD(T) is in a triple-zeta basis, with MP2's correction to quadruple zeta. A member may never have been made. The check that follows covers only the members that are marked as within it. On 36 measured main-group bond enthalpies (nearly all to H, halogens or alkyls, and none of them to Ga or In), ωB97M-V is off by a mean of 10 kJ/mol (3.1%), and passes the marks that were set beforehand."], "members": [{"member": "SiH3(vinyl) (Z = H)", "ωB97M-V": 406.0, "PBE0-D3(BJ)": 386.9, "r²SCAN-D4": 369.3, "ωB97M(2)": 407.4, "CCSD(T)": 398.5}, {"member": "SiMe3(vinyl) (Z = Me)", "ωB97M-V": 426.5, "PBE0-D3(BJ)": 402.3, "r²SCAN-D4": 386.4, "ωB97M(2)": 426.2, "CCSD(T)": 418.2}, {"member": "Si(vinyl)4 (Z = vinyl, vinyl)", "ωB97M-V": 406.6, "PBE0-D3(BJ)": 376.4, "r²SCAN-D4": 351.2, "ωB97M(2)": 410.6, "CCSD(T)": 402.0}, {"member": "Si(vinyl)F3 (Z = F)", "ωB97M-V": 457.9, "PBE0-D3(BJ)": 435.1, "r²SCAN-D4": 418.8, "ωB97M(2)": 455.2, "CCSD(T)": 451.9}, {"member": "Si(vinyl)Cl3 (Z = Cl)", "ωB97M-V": 425.3, "PBE0-D3(BJ)": 403.4, "r²SCAN-D4": 384.9, "ωB97M(2)": 428.2, "CCSD(T)": 420.8}, {"member": "Si(vinyl)(NMe2)3 (Z = NMe2, dimethylamido)", "ωB97M-V": 432.1, "PBE0-D3(BJ)": 405.5, "r²SCAN-D4": 385.5, "ωB97M(2)": 429.7, "CCSD(T)": 422.7}, {"member": "Si(vinyl)(OMe)3 (Z = OMe, methoxo)", "ωB97M-V": 445.7, "PBE0-D3(BJ)": 420.5, "r²SCAN-D4": 402.2, "ωB97M(2)": 443.3, "CCSD(T)": 438.4}], "agreement": {"margin": 4.0, "all methods": {"on_each_member's_sign": {"agree": 7, "disagree": 0}, "on_each_pair's_order": {"agree": 17, "disagree": 0, "too_close_to_tell": 4}}, "PBE0-D3(BJ) against ωB97M-V": {"on_each_member's_sign": {"agree": 7, "disagree": 0}, "on_each_pair's_order": {"agree": 17, "disagree": 0, "too_close_to_tell": 4}, "mean_difference": -24.3, "mean_absolute_difference_as_percent_of_the_mean_size": 5.7, "mean_absolute_difference_in_changes_between_members_as_percent_of_their_mean_size": 18.7}, "r²SCAN-D4 against ωB97M-V": {"on_each_member's_sign": {"agree": 7, "disagree": 0}, "on_each_pair's_order": {"agree": 17, "disagree": 0, "too_close_to_tell": 4}, "mean_difference": -43.1, "mean_absolute_difference_as_percent_of_the_mean_size": 10.1, "mean_absolute_difference_in_changes_between_members_as_percent_of_their_mean_size": 31.0}, "ωB97M(2) against ωB97M-V": {"on_each_member's_sign": {"agree": 7, "disagree": 0}, "on_each_pair's_order": {"agree": 17, "disagree": 0, "too_close_to_tell": 4}, "mean_difference": 0.0714, "mean_absolute_difference_as_percent_of_the_mean_size": 0.5, "mean_absolute_difference_in_changes_between_members_as_percent_of_their_mean_size": 14.3}, "CCSD(T) against ωB97M-V": {"on_each_member's_sign": {"agree": 7, "disagree": 0}, "on_each_pair's_order": {"agree": 18, "disagree": 0, "too_close_to_tell": 3}, "mean_difference": -6.8, "mean_absolute_difference_as_percent_of_the_mean_size": 1.6, "mean_absolute_difference_in_changes_between_members_as_percent_of_their_mean_size": 9.8}}}, {"quantity": "the length of the bond that breaks, in Å", "methods_and_checks": ["Relaxed in PBE0-D3(BJ), in the DFT code. On 33 measured gas-phase bond lengths, PBE0-D3(BJ) is off by a mean of 0.009 Å (0.5%), and passes the marks that were set beforehand."], "members": [{"member": "SiH3(vinyl) (Z = H)", "PBE0-D3(BJ)": 1.859}, {"member": "SiMe3(vinyl) (Z = Me)", "PBE0-D3(BJ)": 1.869}, {"member": "Si(vinyl)4 (Z = vinyl, vinyl)", "PBE0-D3(BJ)": 1.867}, {"member": "Si(vinyl)F3 (Z = F)", "PBE0-D3(BJ)": 1.824}, {"member": "Si(vinyl)Cl3 (Z = Cl)", "PBE0-D3(BJ)": 1.835}, {"member": "Si(vinyl)(NMe2)3 (Z = NMe2, dimethylamido)", "PBE0-D3(BJ)": 1.865}, {"member": "Si(vinyl)(OMe)3 (Z = OMe, methoxo)", "PBE0-D3(BJ)": 1.846}]}]}